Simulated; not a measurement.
{"material": "amorphous As₆Se₉₄", "family": "selector and phase-change alloys", "design": {"base": "Se", "second": "As", "second_percent": 6, "third": null, "third_percent": 0, "fourth": null, "fourth_percent": 0}, "nominal_atomic_percent": {"As": 6.0, "Se": 94.0}, "method": "One cell of this glass, which learned potentials quenched from the melt and DFT then relaxed. One cell's values scatter about the glass's. The melts were cooled under a load, which was chosen to bring six trial glasses near their measured densities. So fast a quench leaves more disorder than a real glass has, and the composition may really crystallise or unmix. VASP then calculated the cells in r²SCAN+rVV10 at one k-point, without spin. A cell counts as relaxed if no force is over 0.15 eV/Å. A learned potential proposes how the ions follow a strain or a field, and directions in which it slides are pinned. That can leave one cell's modulus a fifth too high. The moduli are Voigt's averages, an upper bound. Neighbours are counted within 0.4 Å of the sum of their covalent radii but not across four-membered rings, and their means are over the atoms. The mean bond length averages each kind of bond's median. The formation energy is from the elements' crystals and molecules, whose runs had their own cutoff and k-meshes, with no correction. The electrons' responses are plain r²SCAN's. The spectrum is of independent electrons on a finer mesh, with the empty bands raised by HSE06's shift. Tauc's line is fitted where α is 100,000 to 400,000 per cm. The index is at 1550 nm, from that spectrum alone. The index leaves out the defects' absorption, below the Tauc gap or under 0.25 eV in r²SCAN. A nearly gapless cell's index can be a fifth from the others'.", "check_against_measurements": {"summary": "Against measurements on chalcogenide films and glasses, this method's mean error, and its root-mean-square error in a change, were: density 3% low and 4% (32 cases, and 1 with no value); Young's modulus 14% low and 20% (32 cases); index 7% high and 11% (18 cases); dielectric constant κ 4% high and 24% (8 cases, and 2 with no value); Tauc gap 22% low and 29% (27 cases). Over amorphous materials of all sorts, they were 1% high and 2% for 50 bond lengths, and 1% high and 13% for 53 coordination numbers. Between like materials the Tauc gap did no better than predicting no change. There were too few cases to judge dielectric constant κ. No formation energy or thermal conductivity was compared.", "properties": {"density": {"bar": "met", "least_change_taken_as_resolved": "10%"}, "Young's modulus": {"bar": "missed, with an error in a change of 20%, against a bar of 13% and 44% for predicting no change", "least_change_taken_as_resolved": "22%"}, "refractive index": {"bar": "missed, with an error in a change of 11%, against a bar of 3.5% and 22% for predicting no change", "least_change_taken_as_resolved": "13%"}, "mean bond length": {"bar": "missed, with an error in a change of 2.7% among films, against a bar of 2% and 22% for predicting no change", "least_change_taken_as_resolved": "4%"}, "mean coordination number": {"bar": "missed, with an error in a change of 13% (15% among films), against a bar of 10% and 69% for predicting no change", "least_change_taken_as_resolved": "17%"}}, "failed": {"Tauc gap, between like materials": "an error in a change of 29%, against a bar of 9% and 24% for predicting no change"}}, "atoms_in_the_cell": {"As": 6, "Se": 94}, "density_g_per_cm3": 4.195, "youngs_modulus_gpa": 10.005, "mean_coordination": 2.06, "mean_bond_length_angstrom": 2.365, "formation_energy_ev_per_atom": 0.075, "static_dielectric_constant": 9.321, "refractive_index": 2.686, "tauc_gap_ev": 1.517, "bulk_modulus_gpa": 9.733, "shear_modulus_gpa": 3.765, "electronic_dielectric_constant": 7.694, "hse06_gap_between_levels_at_gamma_ev": 0.759, "failures": [], "structure_from_the_learned_potential": {"cubic_cell_side_angstrom": 14.601, "positions_angstrom": {"As": [[12.886, 7.765, 12.737], [10.539, 11.596, 9.479], [10.44, 5.453, 13.909], [2.984, 3.674, 9.851], [11.51, 3.075, 11.193], [1.202, 3.441, 2.892]], "Se": [[2.784, 12.804, 9.313], [1.198, 10.34, 4.683], [8.075, 12.601, 2.111], [7.427, 8.114, 10.429], [13.346, 1.839, 5.089], [0.063, 14.59, 10.967], [2.556, 1.783, 1.774], [3.799, 10.164, 11.475], [6.486, 2.336, 10.591], [13.453, 14.101, 4.979], [12.723, 14.196, 9.74], [3.571, 1.228, 7.626], [3.164, 4.716, 12.832], [1.38, 3.759, 11.639], [11.018, 2.078, 0.828], [13.018, 13.81, 14.249], [5.299, 1.321, 4.314], [13.124, 10.903, 1.588], [4.578, 2.69, 2.556], [3.734, 11.658, 0.23], [0.581, 7.796, 2.396], [12.049, 7.568, 3.589], [10.151, 4.666, 6.846], [9.638, 9.909, 7.992], [10.899, 4.345, 4.66], [14.269, 11.951, 7.705], [2.749, 13.518, 3.405], [6.569, 7.607, 6.168], [12.332, 1.591, 8.382], [4.402, 8.118, 5.374], [1.289, 10.358, 7.034], [13.889, 0.954, 12.988], [8.539, 11.921, 10.977], [8.413, 0.036, 5.28], [3.692, 6.228, 4.179], [5.139, 5.729, 8.411], [0.918, 13.262, 2.034], [13.644, 2.407, 2.83], [7.528, 7.585, 14.506], [12.589, 7.884, 7.144], [0.186, 7.431, 6.653], [11.849, 9.144, 5.271], [10.507, 7.478, 12.572], [5.572, 12.919, 14.057], [6.444, 6.578, 1.772], [0.244, 5.301, 5.444], [6.629, 14.159, 1.162], [1.71, 2.586, 8.087], [0.413, 8.733, 9.83], [12.831, 10.117, 12.133], [8.277, 0.857, 10.676], [9.597, 8.081, 9.438], [4.407, 12.607, 7.647], [9.811, 9.302, 1.959], [3.739, 13.304, 11.394], [8.866, 1.278, 7.315], [0.41, 9.619, 0.964], [8.421, 1.488, 3.503], [7.52, 3.399, 0.184], [6.644, 5.916, 10.213], [3.562, 7.942, 14.316], [0.571, 9.972, 11.817], [8.757, 4.264, 12.609], [7.891, 11.01, 5.38], [5.22, 8.809, 12.845], [7.286, 13.448, 9.821], [5.22, 1.896, 12.543], [5.095, 2.48, 6.361], [13.673, 6.894, 10.562], [3.206, 0.986, 11.771], [10.445, 13.188, 7.838], [11.432, 9.91, 0.294], [6.493, 11.906, 3.77], [2.983, 6.015, 9.296], [3.204, 11.231, 3.941], [8.043, 8.729, 4.754], [13.891, 6.088, 1.394], [0.556, 13.783, 6.582], [12.444, 4.381, 13.065], [9.957, 4.592, 10.321], [9.915, 1.137, 13.57], [2.513, 4.926, 5.778], [13.326, 3.323, 9.556], [10.78, 13.524, 13.552], [7.893, 9.768, 0.67], [8.124, 3.449, 6.89], [10.124, 6.188, 3.442], [0.899, 4.521, 0.778], [1.839, 12.94, 14.422], [10.537, 0.711, 2.613], [5.592, 10.623, 8.309], [5.731, 4.859, 0.366], [2.116, 6.886, 12.888], [3.97, 9.293, 9.293]]}}, "structure_relaxed_by_dft": {"cubic_cell_side_angstrom": 14.607, "positions_angstrom": {"As": [[12.923, 8.107, 12.919], [10.46, 11.529, 9.679], [10.428, 6.04, 13.813], [2.91, 3.888, 9.671], [11.63, 3.092, 11.632], [1.246, 3.219, 2.812]], "Se": [[2.575, 12.774, 9.294], [1.15, 10.124, 4.597], [8.036, 12.425, 1.904], [7.564, 8.063, 10.212], [13.194, 1.756, 4.957], [14.554, 14.466, 11.537], [2.803, 1.689, 1.731], [4.018, 10.267, 11.376], [6.334, 2.333, 10.416], [13.145, 14.06, 5.181], [12.771, 13.882, 10.208], [3.222, 1.24, 7.67], [3.119, 4.986, 12.728], [1.378, 3.952, 11.554], [10.784, 2.53, 0.945], [12.266, 14.034, 14.45], [5.272, 0.989, 4.537], [13.225, 10.859, 1.662], [4.737, 2.489, 2.785], [3.773, 11.622, 0.031], [0.665, 7.702, 2.44], [12.056, 7.725, 3.615], [10.288, 4.513, 6.503], [9.599, 10.094, 7.944], [10.875, 4.324, 4.251], [14.204, 11.758, 7.602], [2.688, 13.372, 3.407], [6.809, 7.763, 6.337], [11.999, 1.233, 8.958], [4.695, 8.283, 5.445], [1.254, 10.223, 6.929], [13.706, 0.999, 13.481], [8.421, 11.907, 11.094], [8.849, 14.492, 5.374], [4.124, 6.492, 4.037], [5.208, 5.759, 8.253], [0.917, 13.188, 1.957], [13.752, 2.06, 2.686], [7.759, 7.505, 14.293], [12.645, 6.767, 7.175], [0.347, 6.594, 7.291], [12.045, 8.584, 5.785], [10.635, 7.854, 12.249], [5.533, 13.009, 13.893], [6.964, 6.221, 1.526], [0.731, 5.427, 5.198], [6.554, 14.072, 1.112], [1.609, 2.955, 7.847], [0.271, 8.88, 9.835], [13.027, 10.426, 12.231], [8.096, 0.845, 10.696], [9.575, 7.977, 8.896], [4.109, 12.765, 7.543], [9.668, 9.449, 2.036], [3.596, 13.446, 11.302], [8.852, 1.292, 7.413], [0.362, 9.442, 0.902], [8.32, 1.268, 3.61], [7.052, 2.547, 0.589], [6.711, 5.909, 10.067], [3.98, 7.966, 14.243], [0.696, 10.309, 11.67], [8.791, 4.785, 12.467], [7.949, 11.156, 5.352], [5.498, 8.907, 12.611], [7.128, 13.378, 9.899], [4.98, 2.015, 12.341], [5.082, 2.149, 6.561], [14.111, 7.009, 11.06], [2.946, 1.104, 11.608], [10.551, 13.227, 8.105], [11.323, 10.256, 0.435], [6.522, 11.767, 3.638], [3.092, 6.246, 9.155], [3.138, 11.071, 3.854], [8.304, 8.855, 4.892], [13.956, 5.896, 1.657], [0.351, 13.78, 6.739], [12.432, 4.732, 13.265], [9.99, 4.45, 10.501], [9.324, 1.849, 13.761], [3.005, 4.964, 5.433], [13.234, 3.043, 9.827], [10.274, 14.195, 13.291], [7.845, 9.729, 0.573], [8.207, 3.4, 6.724], [10.157, 6.345, 3.298], [0.97, 4.455, 0.774], [1.86, 12.924, 14.348], [10.422, 0.845, 2.477], [5.483, 10.836, 8.087], [6.031, 4.566, 0.13], [2.213, 7.224, 12.967], [4.01, 9.421, 9.165]]}}, "run_times": ["melt and quench on a learned NEP in LAMMPS, and an anneal on PET-MAD-S 1.6, 6 runs (100 atoms): 1,048 to 1,594 s each on 4 vCPUs (AMD EPYC).", "r²SCAN+rVV10 relaxation in VASP, 6 runs (100 atoms): 586 to 2,111 s each on 16 vCPUs (AMD EPYC, Intel Xeon).", "r²SCAN response to a field in VASP, 4 runs (100 atoms): 2,051 to 4,631 s each on 16 vCPUs (AMD EPYC).", "r²SCAN+rVV10 force constants in VASP, 4 runs (100 atoms): 501 to 1,090 s each on 16 vCPUs (AMD EPYC, Intel Xeon).", "r²SCAN+rVV10 elastic constants in VASP, 6 runs (100 atoms): 676 to 1,736 s each on 16 vCPUs (AMD EPYC, Intel Xeon).", "HSE06 levels in VASP, 4 runs (100 atoms): 223 to 815 s each on 16 vCPUs (AMD EPYC).", "r²SCAN optical spectrum in VASP, 4 runs (100 atoms): 659 to 745 s each on 16 vCPUs (AMD EPYC)."]}